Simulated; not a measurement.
{"material": "amorphous Si₁O₀.₈N₀.₈ on monolayer WSe₂", "family": "amorphous insulators on monolayer channels", "design": {"channel": "WSe2", "host": "Si", "guest": null, "share": 0.2, "nitrogen": 0.5}, "what": "one periodic stack of amorphous Si₁O₀.₈N₀.₈ and monolayer WSe₂, with two interfaces", "formula": "W12H8N48O48Se24Si58", "method": "A stack is periodic, with one perfect trigonal prismatic sheet of 12 formula units between the two faces of a film of the insulator. The film was melted and quenched alone by the learned potential PET-MAD, with every mass set to 25 u, and four hydrogens on each face, which extra anions balance (two H₂O in an oxide). Restraints kept it within 21 Å, the anions apart, and each hydrogen on an anion near its face. That potential, with D3's dispersion, laid the sheet on the film and set the stack's height. Then r²SCAN+rVV10 relaxed its atoms for up to about eight steps at Γ, and r²SCAN at one other k-point lined up the sheet and the film's middle by the potentials at their atoms. The insulator's edges are medians over 5 cells of the glass alone, which PET-MAD quenched and r²SCAN relaxed. They are from PBE0 with 1/ε∞ of exact exchange, in one snapshot of PET-MAD's zero-point and 300 K vibrations. The sheet is cut from the 2H crystal, as r²SCAN+rVV10 relaxes that. Its edges are the free sheet's in HSE06, each moved as spin–orbit coupling moves r²SCAN's. The code is our DFT code, but for the crystal, the spin–orbit shifts and the glass's ε∞, which are VASP's.", "check_against_measurements": {"summary": "This method failed its check, against 20 barriers for holes by photoemission on MoS₂ and WS₂ of one or more layers. A change of insulator was 1.31 eV off (root mean square), where 0.5 was allowed and predicting no change gives 1.28. The values were 1.0 eV off, and the worst, one each of TiO₂ and ZnO, 2.5 eV. Three changes of channel on silica were 0.95 eV off, against 0.57. Six conduction edges by internal photoemission were from 0.4 eV too low to 1.4 eV too high. These figures are from before hydrogen was tethered to the anions in the melt. The channel's gap, which the barrier for electrons subtracts, is unchecked, as are the density, the permittivity and the bonds.", "properties": {}}, "caveats": ["The barriers rest on the dipoles of the film's faces, which the potential and the assumed amount of hydrogen set, and the standard errors leave that out. The potential feels no long-range field, and nothing keeps a film unpolarised. So a stack's barriers are for the film's middle, between faces whose own can differ by 2 eV. An insulator that is grown on a sheet may meet it quite differently, and its screening of the sheet's gap isn't included.", "A stack has a gap if r²SCAN gives it over 0.3 eV at its one k-point. The others are averaged in, and the mean is unsound if they are the majority.", "By our own rule, a cell is partly crystallised if its cations' strongest Bragg peak is over half a perfect crystal's. Glassy ones have 0.15 to 0.4 of it, and some lie between.", "The hybrid's gaps of these glasses can miss those of real films by about 2 eV either way. Silica's is 9.9 eV against a measured 8.9 (Afanas'ev and Stesmans, 2000).", "The quick quench leaves defects in some films, such as molecules of water, or silicon with under four anions."], "against_photoemission": "This very pair wasn't compared. In the check's SiO₂ on multilayer WSe₂, the insulator's conduction edge over the channel's valence edge is 0.41 eV below one group's measured value. Nitrogen moves the valence edge, and this design may miss by another amount.", "this_stack": {"electron_barrier_ev": 2.861, "hole_barrier_ev": 1.804, "r2scan_gap_at_one_k_point_ev": 0.24}, "mean_of_all_stacks": {"electron_barrier_ev": 1.85, "hole_barrier_ev": 2.815, "percent_with_a_gap": 50.0}, "partly_crystallised": false, "strongest_bragg_peak_of_the_cations": 0.198, "closest_pair_across_without_hydrogen": {"atoms": "Se–Si", "angstrom": 2.41}, "hydrogens_on_no_anion": 0, "oxygens_with_two_or_more_hydrogens": 0, "silicons_with_under_four_anions": 6, "quench_ps": 13.8, "structure_from_learned_potential": {"lattice_angstrom": [[11.424, 0.0, 0.0], [-5.712, 9.894, 0.0], [0.0, 0.0, 27.303]], "sites_fractional": [["W", 0.2027, 0.661, 0.064], ["Se", 0.87, 0.3255, 0.0035], ["Se", 0.8688, 0.3263, 0.1258], ["W", 0.37, 0.9923, 0.0653], ["Se", 0.036, 0.6602, 0.003], ["Se", 0.0356, 0.6591, 0.1253], ["W", 0.2041, 0.1584, 0.0655], ["Se", 0.8701, 0.8273, 0.0039], ["Se", 0.869, 0.8245, 0.1252], ["W", 0.3645, 0.4872, 0.0645], ["Se", 0.0365, 0.158, 0.0044], ["Se", 0.0386, 0.159, 0.1265], ["W", 0.5352, 0.8287, 0.0651], ["Se", 0.2008, 0.4914, 0.0035], ["Se", 0.2012, 0.4944, 0.1243], ["W", 0.5365, 0.3256, 0.0645], ["Se", 0.205, 0.993, 0.0048], ["Se", 0.2026, 0.9909, 0.1264], ["W", 0.7052, 0.658, 0.0642], ["Se", 0.3683, 0.3235, 0.0035], ["Se", 0.3705, 0.3251, 0.1259], ["W", 0.869, 0.9926, 0.0655], ["Se", 0.5333, 0.6576, 0.0053], ["Se", 0.5343, 0.6553, 0.1225], ["W", 0.7029, 0.16, 0.0644], ["Se", 0.3702, 0.8275, 0.0033], ["Se", 0.3682, 0.8254, 0.1263], ["W", 0.8693, 0.4923, 0.0642], ["Se", 0.5353, 0.1582, 0.0035], ["Se", 0.5369, 0.1599, 0.126], ["W", 0.0366, 0.8262, 0.0646], ["Se", 0.7025, 0.4917, 0.0029], ["Se", 0.704, 0.4919, 0.1253], ["W", 0.0352, 0.3252, 0.0651], ["Se", 0.703, 0.9924, 0.0039], ["Se", 0.7021, 0.9947, 0.1251], ["N", 0.5649, 0.3144, 0.2682], ["N", 0.196, 0.5926, 0.7217], ["Si", 0.6315, 0.1194, 0.4151], ["O", 0.1263, 0.8623, 0.4708], ["Si", 0.9286, 0.5785, 0.3081], ["Si", 0.5252, 0.3194, 0.4379], ["N", 0.7727, 0.2324, 0.2887], ["Si", 0.8338, 0.1127, 0.2887], ["O", 0.261, 0.4394, 0.7688], ["O", 0.5982, 0.0287, 0.6401], ["Si", 0.7155, 0.8587, 0.3575], ["O", 0.5957, 0.559, 0.2302], ["Si", 0.2615, 0.7804, 0.6017], ["Si", 0.1954, 0.8447, 0.3185], ["N", 0.9951, 0.4794, 0.33], ["Si", 0.0051, 0.5235, 0.5993], ["O", 0.8883, 0.6868, 0.4235], ["Si", 0.7312, 0.8061, 0.7845], ["O", 0.7223, 0.7215, 0.369], ["Si", 0.5972, 0.7998, 0.8689], ["N", 0.0721, 0.4838, 0.5522], ["Si", 0.852, 0.7015, 0.583], ["O", 0.3907, 0.0229, 0.5088], ["O", 0.7679, 0.2375, 0.3862], ["Si", 0.8896, 0.8936, 0.5246], ["O", 0.403, 0.7792, 0.6167], ["Si", 0.7339, 0.0426, 0.5109], ["O", 0.3167, 0.7691, 0.8012], ["N", 0.2784, 0.7595, 0.3396], ["Si", 0.8061, 0.5039, 0.7351], ["Si", 0.0271, 0.1668, 0.4805], ["N", 0.7162, 0.6955, 0.6151], ["N", 0.226, 0.7702, 0.5406], ["N", 0.6625, 0.1159, 0.5476], ["Si", 0.2316, 0.9138, 0.5174], ["O", 0.3844, 0.6002, 0.2214], ["Si", 0.6652, 0.7165, 0.6752], ["O", 0.9989, 0.0133, 0.492], ["Si", 0.2046, 0.9227, 0.6812], ["Si", 0.4448, 0.9055, 0.6543], ["N", 0.7087, 0.1092, 0.7257], ["O", 0.335, 0.3151, 0.8393], ["Si", 0.7209, 0.3365, 0.2689], ["O", 0.8229, 0.1979, 0.8119], ["O", 0.7722, 0.3601, 0.7582], ["Si", 0.5419, 0.0386, 0.7463], ["N", 0.1235, 0.3479, 0.228], ["O", 0.8581, 0.6137, 0.7773], ["Si", 0.1773, 0.9136, 0.8629], ["Si", 0.5475, 0.6655, 0.2107], ["N", 0.9794, 0.3175, 0.7265], ["N", 0.5906, 0.2193, 0.4531], ["Si", 0.4327, 0.8331, 0.3755], ["N", 0.0848, 0.1962, 0.4218], ["N", 0.0404, 0.7374, 0.2991], ["N", 0.4398, 0.3466, 0.7478], ["O", 0.7731, 0.9631, 0.7791], ["O", 0.6398, 0.7183, 0.9068], ["N", 0.8668, 0.5632, 0.5989], ["O", 0.2192, 0.0376, 0.8167], ["O", 0.9572, 0.4008, 0.6365], ["Si", 0.978, 0.7211, 0.4726], ["Si", 0.0579, 0.1776, 0.227], ["O", 0.8181, 0.7755, 0.8253], ["Si", 0.9865, 0.2904, 0.6631], ["N", 0.6537, 0.8237, 0.2142], ["O", 0.7131, 0.9631, 0.869], ["N", 0.7062, 0.8817, 0.6579], ["N", 0.4049, 0.3103, 0.6578], ["N", 0.765, 0.9445, 0.3029], ["N", 0.6851, 0.4866, 0.6907], ["Si", 0.7961, 0.9056, 0.2448], ["Si", 0.8845, 0.3079, 0.3427], ["N", 0.1583, 0.3488, 0.671], ["O", 0.8806, 0.1527, 0.4895], ["O", 0.7956, 0.5434, 0.3427], ["O", 0.8971, 0.8447, 0.242], ["Si", 0.9766, 0.1003, 0.3755], ["N", 0.7496, 0.9144, 0.5404], ["N", 0.8876, 0.0882, 0.2321], ["N", 0.2703, 0.2634, 0.3469], ["O", 0.5088, 0.0017, 0.3802], ["O", 0.0755, 0.889, 0.6476], ["Si", 0.3037, 0.3277, 0.7813], ["O", 0.5854, 0.7388, 0.8133], ["Si", 0.7624, 0.8651, 0.6011], ["N", 0.9252, 0.8932, 0.5867], ["Si", 0.8309, 0.2554, 0.7562], ["O", 0.0232, 0.6082, 0.4794], ["N", 0.1494, 0.117, 0.2537], ["N", 0.3179, 0.9317, 0.636], ["O", 0.5143, 0.5857, 0.6832], ["Si", 0.5115, 0.4357, 0.2683], ["Si", 0.297, 0.5723, 0.4329], ["O", 0.1034, 0.9617, 0.9035], ["Si", 0.2939, 0.7577, 0.7437], ["N", 0.3646, 0.2501, 0.4438], ["Si", 0.7161, 0.0364, 0.8173], ["N", 0.2653, 0.5059, 0.3113], ["N", 0.9479, 0.2024, 0.3351], ["Si", 0.2606, 0.2825, 0.4113], ["Si", 0.1371, 0.0375, 0.7619], ["Si", 0.1476, 0.6126, 0.5114], ["N", 0.2965, 0.4323, 0.5857], ["O", 0.499, 0.1468, 0.7238], ["N", 0.55, 0.0034, 0.8074], ["O", 0.9319, 0.5531, 0.6972], ["N", 0.2655, 0.0094, 0.318], ["Si", 0.5511, 0.0979, 0.4995], ["O", 0.0551, 0.7799, 0.8363], ["Si", 0.2555, 0.3103, 0.6285], ["O", 0.7205, 0.7384, 0.7312], ["O", 0.3892, 0.7378, 0.4245], ["Si", 0.1582, 0.4278, 0.7253], ["O", 0.1629, 0.5376, 0.3998], ["O", 0.1721, 0.9717, 0.5575], ["Si", 0.7069, 0.1738, 0.6063], ["O", 0.8254, 0.9788, 0.3952], ["O", 0.635, 0.4709, 0.418], ["Si", 0.1998, 0.4324, 0.5413], ["N", 0.2531, 0.5537, 0.4923], ["N", 0.1236, 0.6591, 0.6302], ["N", 0.2463, 0.0633, 0.7146], ["N", 0.9974, 0.8962, 0.7573], ["Si", 0.193, 0.1057, 0.3168], ["Si", 0.2785, 0.4633, 0.2518], ["N", 0.1739, 0.794, 0.7199], ["Si", 0.3498, 0.4388, 0.3447], ["O", 0.5558, 0.8104, 0.3572], ["N", 0.4481, 0.8822, 0.716], ["Si", 0.9441, 0.7709, 0.7967], ["Si", 0.7438, 0.4473, 0.6383], ["Si", 0.4071, 0.8807, 0.8441], ["Si", 0.7293, 0.0362, 0.675], ["Si", 0.7555, 0.6066, 0.3891], ["N", 0.3418, 0.4634, 0.4061], ["N", 0.8421, 0.1547, 0.6358], ["O", 0.355, 0.3733, 0.251], ["O", 0.1608, 0.1886, 0.7712], ["Si", 0.0963, 0.9978, 0.6037], ["N", 0.8766, 0.7345, 0.5187], ["Si", 0.5106, 0.4436, 0.6943], ["N", 0.6785, 0.2931, 0.6226], ["N", 0.321, 0.9294, 0.878], ["O", 0.5049, 0.4932, 0.3223], ["N", 0.623, 0.0195, 0.4643], ["N", 0.143, 0.1512, 0.6155], ["O", 0.1337, 0.2857, 0.5133], ["Si", 0.0952, 0.6412, 0.6916], ["O", 0.0429, 0.0274, 0.3446], ["Si", 0.3962, 0.2054, 0.7085], ["Si", 0.1744, 0.5726, 0.3422], ["O", 0.4589, 0.798, 0.88], ["O", 0.8358, 0.4877, 0.2582], ["H", 0.4891, 0.2192, 0.2779], ["H", 0.1141, 0.0209, 0.2412], ["H", 0.9402, 0.8196, 0.2678], ["H", 0.0575, 0.3778, 0.2172], ["H", 0.7086, 0.7045, 0.8915], ["H", 0.4287, 0.3666, 0.8485], ["H", 0.2749, 0.1278, 0.8311], ["H", 0.0128, 0.9395, 0.8951]]}, "structure_after_r2scan": {"lattice_angstrom": [[11.424, 0.0, 0.0], [-5.712, 9.894, 0.0], [0.0, 0.0, 27.303]], "sites_fractional": [["W", 0.2174, 0.6432, 0.0631], ["Se", 0.8835, 0.3081, 0.0023], ["Se", 0.8809, 0.3082, 0.1256], ["W", 0.3821, 0.9733, 0.0645], ["Se", 0.049, 0.6427, 0.0025], ["Se", 0.0498, 0.6414, 0.1247], ["W", 0.2185, 0.1399, 0.0653], ["Se", 0.8822, 0.8085, 0.0028], ["Se", 0.8822, 0.8066, 0.1259], ["W", 0.376, 0.4671, 0.064], ["Se", 0.0496, 0.14, 0.0049], ["Se", 0.051, 0.1412, 0.1264], ["W", 0.5482, 0.8114, 0.0641], ["Se", 0.2137, 0.4728, 0.0022], ["Se", 0.2143, 0.477, 0.1239], ["W", 0.5488, 0.3085, 0.064], ["Se", 0.2177, 0.9746, 0.0035], ["Se", 0.2161, 0.9723, 0.1264], ["W", 0.7192, 0.6406, 0.0643], ["Se", 0.3804, 0.3045, 0.0025], ["Se", 0.3835, 0.3066, 0.1264], ["W", 0.8796, 0.9721, 0.0651], ["Se", 0.5462, 0.6382, 0.0052], ["Se", 0.5457, 0.6374, 0.1219], ["W", 0.7172, 0.1422, 0.0634], ["Se", 0.3833, 0.81, 0.0018], ["Se", 0.3815, 0.8076, 0.1258], ["W", 0.8822, 0.4737, 0.0637], ["Se", 0.5481, 0.1407, 0.0028], ["Se", 0.5504, 0.1421, 0.1251], ["W", 0.0491, 0.8094, 0.0642], ["Se", 0.7158, 0.4743, 0.0025], ["Se", 0.7171, 0.4731, 0.1254], ["W", 0.0479, 0.3088, 0.0646], ["Se", 0.716, 0.9743, 0.0024], ["Se", 0.714, 0.9768, 0.1249], ["N", 0.5598, 0.3096, 0.2686], ["N", 0.19, 0.5977, 0.7227], ["Si", 0.6276, 0.1208, 0.4147], ["O", 0.1248, 0.8695, 0.4706], ["Si", 0.9245, 0.5769, 0.3085], ["Si", 0.5213, 0.3225, 0.4379], ["N", 0.7724, 0.2303, 0.2873], ["Si", 0.8327, 0.1104, 0.2876], ["O", 0.2579, 0.4468, 0.7691], ["O", 0.593, 0.0366, 0.6409], ["Si", 0.7126, 0.8591, 0.3567], ["O", 0.5967, 0.5529, 0.23], ["Si", 0.258, 0.7868, 0.6021], ["Si", 0.1912, 0.8437, 0.3182], ["N", 0.9925, 0.4779, 0.329], ["Si", 0.003, 0.5295, 0.5992], ["O", 0.8858, 0.6941, 0.4241], ["Si", 0.7271, 0.811, 0.7845], ["O", 0.7172, 0.7209, 0.3683], ["Si", 0.5924, 0.806, 0.8683], ["N", 0.0722, 0.4916, 0.5523], ["Si", 0.8494, 0.7077, 0.5839], ["O", 0.3877, 0.0304, 0.5099], ["O", 0.7642, 0.2369, 0.385], ["Si", 0.8877, 0.9005, 0.5253], ["O", 0.4004, 0.787, 0.6169], ["Si", 0.7294, 0.0463, 0.511], ["O", 0.3101, 0.7779, 0.8018], ["N", 0.2751, 0.7596, 0.3386], ["Si", 0.8032, 0.5104, 0.7362], ["Si", 0.0228, 0.1724, 0.4805], ["N", 0.7139, 0.7017, 0.6165], ["N", 0.2233, 0.7768, 0.5406], ["N", 0.6589, 0.1209, 0.5475], ["Si", 0.228, 0.9204, 0.5181], ["O", 0.3873, 0.5972, 0.2199], ["Si", 0.6601, 0.7217, 0.6756], ["O", 0.9963, 0.0199, 0.4925], ["Si", 0.1996, 0.9291, 0.6817], ["Si", 0.4401, 0.9122, 0.6549], ["N", 0.7044, 0.1151, 0.7264], ["O", 0.33, 0.3235, 0.8402], ["Si", 0.7166, 0.3316, 0.268], ["O", 0.82, 0.2036, 0.8123], ["O", 0.7708, 0.3673, 0.7597], ["Si", 0.5373, 0.0453, 0.7467], ["N", 0.1227, 0.3469, 0.2269], ["O", 0.8614, 0.6215, 0.778], ["Si", 0.176, 0.9241, 0.8644], ["Si", 0.5502, 0.6597, 0.2098], ["N", 0.9754, 0.3222, 0.7264], ["N", 0.5859, 0.221, 0.4518], ["Si", 0.4301, 0.8352, 0.3744], ["N", 0.0802, 0.1977, 0.4216], ["N", 0.0375, 0.7355, 0.2984], ["N", 0.435, 0.3528, 0.7482], ["O", 0.7696, 0.9682, 0.7792], ["O", 0.634, 0.7244, 0.9066], ["N", 0.8651, 0.5701, 0.5992], ["O", 0.2187, 0.0465, 0.818], ["O", 0.9553, 0.4071, 0.6366], ["Si", 0.9765, 0.7279, 0.4732], ["Si", 0.0578, 0.1763, 0.2262], ["O", 0.8106, 0.7768, 0.8256], ["Si", 0.9846, 0.296, 0.6629], ["N", 0.6571, 0.8179, 0.212], ["O", 0.7091, 0.9688, 0.8688], ["N", 0.6994, 0.8867, 0.6584], ["N", 0.4009, 0.3158, 0.658], ["N", 0.7634, 0.9419, 0.3016], ["N", 0.6814, 0.4913, 0.6918], ["Si", 0.7973, 0.9032, 0.244], ["Si", 0.8819, 0.3055, 0.3417], ["N", 0.1558, 0.3544, 0.6712], ["O", 0.8754, 0.1566, 0.4887], ["O", 0.796, 0.5457, 0.3445], ["O", 0.9007, 0.8455, 0.2415], ["Si", 0.9738, 0.0999, 0.3754], ["N", 0.7462, 0.9195, 0.5407], ["N", 0.8877, 0.0856, 0.2311], ["N", 0.2675, 0.2635, 0.3473], ["O", 0.5056, 0.0034, 0.3794], ["O", 0.0705, 0.8961, 0.6484], ["Si", 0.3005, 0.3354, 0.7818], ["O", 0.5804, 0.7452, 0.8127], ["Si", 0.7582, 0.8709, 0.6019], ["N", 0.9207, 0.8992, 0.5874], ["Si", 0.8277, 0.2614, 0.7565], ["O", 0.0229, 0.6153, 0.4787], ["N", 0.1493, 0.1169, 0.2538], ["N", 0.3132, 0.9378, 0.6367], ["O", 0.5092, 0.5911, 0.6844], ["Si", 0.5084, 0.4316, 0.2683], ["Si", 0.2942, 0.5753, 0.4326], ["O", 0.1079, 0.9772, 0.9059], ["Si", 0.2882, 0.7633, 0.7441], ["N", 0.3607, 0.2528, 0.4446], ["Si", 0.7123, 0.0422, 0.817], ["N", 0.2634, 0.5065, 0.3101], ["N", 0.9456, 0.2001, 0.3341], ["Si", 0.2565, 0.2839, 0.4117], ["Si", 0.1344, 0.0451, 0.763], ["Si", 0.1464, 0.619, 0.5113], ["N", 0.2995, 0.4391, 0.5844], ["O", 0.4951, 0.1535, 0.7244], ["N", 0.546, 0.0101, 0.808], ["O", 0.926, 0.5568, 0.6967], ["N", 0.2611, 0.0079, 0.3172], ["Si", 0.5474, 0.1019, 0.4995], ["O", 0.0513, 0.7902, 0.839], ["Si", 0.2531, 0.3181, 0.6272], ["O", 0.7184, 0.7433, 0.7314], ["O", 0.3866, 0.7403, 0.4232], ["Si", 0.1547, 0.4329, 0.7251], ["O", 0.1602, 0.5386, 0.399], ["O", 0.1662, 0.9754, 0.5582], ["Si", 0.7036, 0.1809, 0.6063], ["O", 0.8214, 0.9788, 0.3944], ["O", 0.632, 0.4748, 0.4186], ["Si", 0.2008, 0.4391, 0.5416], ["N", 0.2522, 0.5603, 0.492], ["N", 0.1202, 0.6655, 0.6305], ["N", 0.2425, 0.0694, 0.7157], ["N", 0.9937, 0.9049, 0.7597], ["Si", 0.1903, 0.1062, 0.3171], ["Si", 0.2783, 0.4622, 0.2508], ["N", 0.1683, 0.7992, 0.72], ["Si", 0.3469, 0.4389, 0.3443], ["O", 0.5534, 0.8131, 0.356], ["N", 0.4431, 0.8884, 0.7166], ["Si", 0.9411, 0.7783, 0.7983], ["Si", 0.7447, 0.4545, 0.6397], ["Si", 0.403, 0.8879, 0.8447], ["Si", 0.7244, 0.0425, 0.6753], ["Si", 0.7539, 0.6096, 0.3898], ["N", 0.3374, 0.4646, 0.4055], ["N", 0.8377, 0.1604, 0.6358], ["O", 0.3525, 0.3704, 0.2504], ["O", 0.1576, 0.1958, 0.7723], ["Si", 0.0923, 0.0057, 0.6045], ["N", 0.877, 0.7421, 0.5194], ["Si", 0.5067, 0.4492, 0.6947], ["N", 0.676, 0.3012, 0.622], ["N", 0.3179, 0.9355, 0.88], ["O", 0.5015, 0.4919, 0.3216], ["N", 0.6184, 0.0227, 0.4643], ["N", 0.137, 0.1591, 0.6146], ["O", 0.1304, 0.2939, 0.5118], ["Si", 0.0904, 0.6462, 0.6918], ["O", 0.0414, 0.0267, 0.3453], ["Si", 0.3918, 0.2118, 0.7086], ["Si", 0.1715, 0.5723, 0.3414], ["O", 0.4542, 0.8035, 0.8799], ["O", 0.8291, 0.4853, 0.2597], ["H", 0.4831, 0.2145, 0.2774], ["H", 0.1161, 0.0211, 0.2412], ["H", 0.942, 0.8173, 0.2672], ["H", 0.0543, 0.3763, 0.2192], ["H", 0.7047, 0.7128, 0.8916], ["H", 0.4224, 0.3787, 0.8504], ["H", 0.2714, 0.1373, 0.8325], ["H", 0.0214, 0.9658, 0.8967]]}, "definitions": "The barrier for holes is the channel's valence edge less the insulator's, and that for electrons is the insulator's conduction edge less the channel's. By our own rule, the glass's valence edge passes over one filled level for every 20 anions, which in oxides usually puts it 0.2 to 0.7 eV under the highest, and with nitrogen can put it further. Its conduction edge passes over up to as many empty levels that are spread over fewer than ten atoms.", "run_times": ["r²SCAN and HSE06 on the channel in our DFT code, 2 runs (3 to 12 atoms): 24 to 45 s each on 16 vCPUs (AMD EPYC, Intel Xeon).", "melt, quench and vibrations of the glass with PET-MAD, 6 runs (125 atoms): 1,807 to 3,124 s each on 4 vCPUs (AMD EPYC).", "r²SCAN relaxation of the glass in our DFT code, 5 runs (125 atoms): 89 to 434 s each on 16 vCPUs (AMD EPYC).", "levels of the glass in our DFT code, once with HSE06 and twice with dielectric-dependent PBE0, 5 runs (125 atoms): 281 to 481 s each on 16 vCPUs (AMD EPYC, Intel Xeon).", "r²SCAN relaxation of the glass in our DFT code, with no result: 279 s on 16 vCPUs (AMD EPYC).", "melt and quench of the film with PET-MAD, 16 runs (162 atoms): 1,185 to 2,936 s each on 4 vCPUs (AMD EPYC, Intel Xeon).", "relaxation of the sheet on the film with PET-MAD and D3, 16 runs (198 atoms): 242 to 964 s each on 4 vCPUs (AMD EPYC, Intel Xeon).", "r²SCAN+rVV10 relaxation of the stack in our DFT code, 16 runs (198 atoms): 96 to 207 s each on 16 vCPUs (AMD EPYC, Intel Xeon)."]}